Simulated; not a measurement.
{"material": "amorphous Ge₂₂As₁₄Se₅₃Te₁₁", "family": "selector and phase-change alloys", "design": {"base": "Se", "second": "Ge", "second_percent": 22, "third": "As", "third_percent": 14, "fourth": "Te", "fourth_percent": 11}, "nominal_atomic_percent": {"As": 14.0, "Ge": 22.0, "Se": 53.0, "Te": 11.0}, "method": "One cell of this glass, which learned potentials quenched from the melt and DFT then relaxed. One cell's values scatter about the glass's. The melts were cooled under a load, which was chosen to bring six trial glasses near their measured densities. So fast a quench leaves more disorder than a real glass has, and the composition may really crystallise or unmix. VASP then calculated the cells in r²SCAN+rVV10 at one k-point, without spin. A cell counts as relaxed if no force is over 0.15 eV/Å. A learned potential proposes how the ions follow a strain or a field, and directions in which it slides are pinned. That can leave one cell's modulus a fifth too high. The moduli are Voigt's averages, an upper bound. Neighbours are counted within 0.4 Å of the sum of their covalent radii but not across four-membered rings, and their means are over the atoms. The mean bond length averages each kind of bond's median. The formation energy is from the elements' crystals and molecules, whose runs had their own cutoff and k-meshes, with no correction. The electrons' responses are plain r²SCAN's. The spectrum is of independent electrons on a finer mesh, with the empty bands raised by HSE06's shift. Tauc's line is fitted where α is 100,000 to 400,000 per cm. The index is at 1550 nm, from that spectrum alone. The index leaves out the defects' absorption, below the Tauc gap or under 0.25 eV in r²SCAN. A nearly gapless cell's index can be a fifth from the others'.", "check_against_measurements": {"summary": "Against measurements on chalcogenide films and glasses, this method's mean error, and its root-mean-square error in a change, were: density 3% low and 4% (32 cases, and 1 with no value); Young's modulus 14% low and 20% (32 cases); index 7% high and 11% (18 cases); dielectric constant κ 4% high and 24% (8 cases, and 2 with no value); Tauc gap 22% low and 29% (27 cases). Over amorphous materials of all sorts, they were 1% high and 2% for 50 bond lengths, and 1% high and 13% for 53 coordination numbers. Between like materials the Tauc gap did no better than predicting no change. There were too few cases to judge dielectric constant κ. No formation energy or thermal conductivity was compared.", "properties": {"density": {"bar": "met", "least_change_taken_as_resolved": "10%"}, "Young's modulus": {"bar": "missed, with an error in a change of 20%, against a bar of 13% and 44% for predicting no change", "least_change_taken_as_resolved": "22%"}, "refractive index": {"bar": "missed, with an error in a change of 11%, against a bar of 3.5% and 22% for predicting no change", "least_change_taken_as_resolved": "13%"}, "mean bond length": {"bar": "missed, with an error in a change of 2.7% among films, against a bar of 2% and 22% for predicting no change", "least_change_taken_as_resolved": "4%"}, "mean coordination number": {"bar": "missed, with an error in a change of 13% (15% among films), against a bar of 10% and 69% for predicting no change", "least_change_taken_as_resolved": "17%"}}, "failed": {"Tauc gap, between like materials": "an error in a change of 29%, against a bar of 9% and 24% for predicting no change"}}, "atoms_in_the_cell": {"As": 14, "Ge": 22, "Se": 53, "Te": 11}, "density_g_per_cm3": 4.446, "youngs_modulus_gpa": 16.602, "mean_coordination": 2.58, "mean_bond_length_angstrom": 2.433, "formation_energy_ev_per_atom": -0.124, "static_dielectric_constant": 10.649, "refractive_index": 2.735, "tauc_gap_ev": 1.536, "bulk_modulus_gpa": 12.545, "shear_modulus_gpa": 6.488, "electronic_dielectric_constant": 7.183, "hse06_gap_between_levels_at_gamma_ev": 1.404, "failures": [], "structure_from_the_learned_potential": {"cubic_cell_side_angstrom": 14.443, "positions_angstrom": {"As": [[8.836, 10.017, 2.223], [5.124, 6.455, 2.844], [12.812, 11.377, 13.034], [13.196, 11.529, 2.423], [10.446, 5.103, 14.19], [12.348, 5.115, 6.336], [7.356, 3.989, 0.963], [3.51, 6.148, 5.816], [9.747, 6.46, 8.635], [1.185, 0.056, 1.65], [5.053, 4.183, 1.882], [9.679, 10.403, 8.344], [10.239, 12.139, 10.039], [13.782, 13.594, 6.438]], "Ge": [[7.308, 13.038, 9.053], [11.942, 2.425, 11.93], [13.805, 5.956, 13.678], [6.8, 8.07, 0.349], [4.476, 12.473, 6.377], [12.658, 1.698, 4.932], [3.566, 8.22, 11.367], [4.628, 13.525, 0.578], [5.776, 1.351, 7.529], [1.15, 6.175, 6.593], [9.871, 11.512, 0.539], [2.14, 9.556, 5.83], [9.407, 6.727, 6.119], [1.444, 10.94, 11.791], [13.744, 1.092, 9.828], [7.242, 2.976, 4.545], [3.049, 13.569, 11.879], [10.275, 10.164, 4.935], [8.684, 3.723, 11.319], [1.322, 6.371, 10.316], [2.998, 11.744, 3.248], [7.117, 4.52, 8.084]], "Se": [[12.767, 13.73, 8.641], [4.031, 0.382, 6.278], [11.843, 13.929, 5.028], [11.108, 6.241, 4.593], [2.82, 1.455, 11.422], [4.155, 8.392, 6.295], [6.441, 3.887, 12.049], [8.017, 11.798, 10.944], [8.391, 8.729, 5.456], [8.473, 6.839, 1.394], [5.129, 11.65, 4.279], [9.687, 1.833, 12.346], [2.329, 9.202, 13.15], [10.624, 8.48, 9.479], [6.197, 11.467, 7.654], [6.63, 10.247, 1.334], [14.347, 4.835, 5.037], [1.182, 12.878, 13.15], [13.71, 10.374, 11.045], [3.47, 11.52, 0.984], [3.204, 0.99, 0.671], [12.592, 3.7, 13.859], [8.715, 2.996, 2.715], [4.97, 3.539, 8.045], [7.328, 6.696, 8.953], [0.268, 1.386, 6.098], [7.774, 1.307, 6.154], [8.872, 11.792, 3.923], [2.109, 8.479, 9.491], [5.026, 2.766, 3.838], [5.195, 13.095, 12.764], [0.873, 4.866, 8.532], [2.817, 6.179, 3.531], [8.82, 3.146, 8.971], [9.458, 13.722, 8.335], [11.516, 10.785, 6.84], [7.413, 5.188, 5.742], [13.287, 0.495, 12.095], [5.994, 0.433, 9.69], [1.202, 5.938, 0.459], [12.543, 3.184, 9.795], [11.833, 6.981, 0.186], [13.662, 6.631, 11.407], [12.741, 2.466, 2.679], [11.201, 2.979, 6.264], [4.61, 7.152, 0.614], [2.887, 11.923, 10.168], [1.762, 9.75, 3.499], [2.274, 11.676, 6.902], [5.609, 9.419, 11.131], [10.013, 5.628, 11.854], [11.625, 12.944, 1.276], [1.837, 13.72, 3.857]], "Te": [[14.422, 8.481, 6.764], [1.803, 1.261, 9.117], [6.882, 14.14, 1.781], [6.499, 1.979, 13.82], [7.297, 7.887, 12.235], [14.079, 9.94, 0.486], [10.517, 10.118, 12.866], [0.79, 2.58, 2.239], [8.342, 13.383, 14.026], [3.468, 5.647, 11.578], [11.982, 9.307, 3.163]]}}, "structure_relaxed_by_dft": {"cubic_cell_side_angstrom": 14.543, "positions_angstrom": {"As": [[8.881, 10.071, 2.234], [5.21, 6.533, 2.856], [12.835, 11.448, 13.186], [13.225, 11.603, 2.474], [10.534, 5.285, 14.311], [12.483, 5.12, 6.4], [7.483, 3.964, 1.037], [3.535, 6.237, 5.799], [9.825, 6.47, 8.697], [1.201, 14.54, 1.672], [5.173, 4.22, 1.981], [9.79, 10.447, 8.476], [10.316, 12.228, 10.145], [13.702, 13.553, 6.464]], "Ge": [[7.337, 13.103, 9.134], [12.006, 2.48, 11.995], [13.985, 5.93, 13.675], [6.948, 8.101, 0.286], [4.498, 12.571, 6.442], [12.693, 1.674, 4.987], [3.563, 8.396, 11.41], [4.62, 13.643, 0.532], [5.868, 1.385, 7.64], [1.178, 6.22, 6.575], [9.857, 11.594, 0.553], [2.172, 9.68, 5.823], [9.499, 6.782, 6.201], [1.381, 11.025, 11.91], [13.745, 1.059, 9.848], [7.354, 2.966, 4.651], [3.027, 13.654, 11.942], [10.321, 10.218, 4.988], [8.74, 3.809, 11.463], [1.413, 6.452, 10.318], [3.072, 11.857, 3.255], [7.153, 4.576, 8.195]], "Se": [[12.857, 13.684, 8.737], [4.106, 0.397, 6.401], [11.753, 14.05, 5.107], [11.231, 6.313, 4.693], [2.798, 1.423, 11.37], [4.166, 8.474, 6.312], [6.515, 3.957, 12.268], [8.08, 11.889, 11.041], [8.45, 8.771, 5.527], [8.725, 6.986, 1.312], [5.181, 11.742, 4.344], [9.743, 1.916, 12.477], [2.251, 9.237, 13.219], [10.767, 8.484, 9.526], [6.088, 11.528, 7.849], [6.667, 10.261, 1.301], [14.474, 4.791, 5.075], [1.177, 12.98, 13.257], [13.74, 10.427, 11.197], [3.498, 11.625, 0.971], [3.171, 1.004, 0.642], [12.671, 3.758, 13.913], [8.83, 3.013, 2.82], [5.01, 3.57, 8.156], [7.403, 6.782, 9.013], [0.162, 1.231, 6.173], [7.889, 1.327, 6.302], [8.912, 11.847, 3.956], [2.096, 8.615, 9.515], [5.134, 2.8, 3.927], [5.218, 13.261, 12.81], [0.974, 4.928, 8.532], [2.883, 6.281, 3.485], [8.867, 3.226, 9.102], [9.477, 13.69, 8.324], [11.592, 10.801, 6.9], [7.484, 5.198, 5.841], [13.318, 0.517, 12.134], [6.114, 0.461, 9.797], [1.316, 5.782, 0.29], [12.528, 3.146, 9.8], [12.063, 7.091, 0.068], [13.826, 6.542, 11.376], [12.839, 2.474, 2.748], [11.264, 3.035, 6.294], [4.796, 7.072, 0.558], [2.822, 11.973, 10.256], [1.781, 9.886, 3.501], [2.264, 11.82, 6.887], [5.609, 9.608, 11.313], [10.074, 5.738, 11.953], [11.656, 12.992, 1.286], [1.948, 13.849, 3.867]], "Te": [[0.007, 8.529, 6.684], [1.707, 1.197, 9.115], [6.851, 14.265, 1.79], [6.547, 2.006, 13.995], [7.287, 7.953, 12.247], [14.164, 10.058, 0.523], [10.53, 10.206, 12.949], [0.777, 2.516, 2.284], [8.39, 13.539, 14.183], [3.648, 5.818, 11.509], [11.996, 9.377, 3.164]]}}, "run_times": ["melt and quench on a learned NEP in LAMMPS, and an anneal on PET-MAD-S 1.6, 6 runs (100 atoms): 775 to 813 s each on 4 vCPUs (AMD EPYC).", "r²SCAN+rVV10 relaxation in VASP, 6 runs (100 atoms): 692 to 1,954 s each on 16 vCPUs (AMD EPYC, Intel Xeon).", "r²SCAN response to a field in VASP, 3 runs (100 atoms): 1,455 to 2,174 s each on 16 vCPUs (AMD EPYC).", "r²SCAN+rVV10 force constants in VASP, 3 runs (100 atoms): 663 to 771 s each on 16 vCPUs (AMD EPYC).", "r²SCAN+rVV10 elastic constants in VASP, 6 runs (100 atoms): 663 to 1,872 s each on 16 vCPUs (AMD EPYC, Intel Xeon).", "HSE06 levels in VASP, 4 runs (100 atoms): 135 to 560 s each on 16 vCPUs (AMD EPYC, Intel Xeon).", "r²SCAN optical spectrum in VASP, 4 runs (100 atoms): 363 to 1,204 s each on 16 vCPUs (AMD EPYC, Intel Xeon).", "r²SCAN response to a field in VASP, with no result: 5,471 s on 16 vCPUs (AMD EPYC)."]}